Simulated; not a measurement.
{"formula": "RuO2", "space_group": "P4_2/mnm", "property": "relaxed structure and ground state", "method": {"name": "B3LYP", "program": "dft", "in_general": "The crystal is relaxed with density functional theory in a plane-wave PAW code, using B3LYP, a hybrid functional that was fitted to molecules, with a fifth of exact exchange, with spin. DFT starts from a learned potential's guess (PET-MAD or PET-OMat) where that lies near the starting structure, and from the starting structure too where the guess goes far. A few collinear magnetic orders are tried wherever a moment survives, and the relaxation keeps the starting symmetry unless such an order lowers it. All this is at 0 K, for perfectly ordered crystals, without zero-point energy, spin–orbit coupling, a Hubbard U or long-range dispersion forces. Here r²SCAN relaxes each crystal first and searches its magnetic orders. B3LYP then relaxes it again on a coarser k-mesh, and its energy is corrected to the usual mesh by the change that r²SCAN shows between the two. In HSE06, where we tested it, that leaves an error of about 2 meV per atom in an insulator, and up to 20 in a metal. Where both functionals give a crystal no moments and a gap of over 0.15 eV, and r²SCAN shows that the coarser mesh displaces its structure, that is corrected in the same way."}, "caution": "Some of these results are doubtful; see the notes after them.", "values": {"volume_Å3_per_atom": 10.77, "density_g_per_cm3": 6.84, "formation_energy_eV_per_atom": -1.229, "band_gap_eV": 0.8, "least_direct_gap_eV": 0.85, "magnetic_order": "antiferromagnetic", "net_spin_moment_μB_per_formula_unit": 0.0, "largest_atomic_spin_moment_μB": 1.05}, "structure": {"cell": {"a": 4.546, "c": 3.128}, "sites": [["Ru", "2a", 0, 0, 0], ["O", "4f", 0.3039, 0.3039, 0]], "relaxed_in": "B3LYP", "starting_structure": "a measured one from the Crystallography Open Database", "before_relaxation": {"space_group": "P4_2/mnm", "cell": {"a": 4.492, "c": 3.107}, "sites": [["Ru", "2a", 0, 0, 0], ["O", "4f", 0.3058, 0.3058, 0]]}}, "measured": ["Measured at an unlisted temperature: a = 4.492 Å and c = 3.107 Å (Baur and Khan, Acta Crystallographica B, 1971; COD 9007541). The relaxed volume is 3.1% larger. In the measured cell, the relaxed fractional coordinates put every atom within 0.02 Å of its measured place."], "notes_on_the_results": {"notes": ["Relaxed RuO₂: space group P4_2/mnm, 6 atoms in the primitive cell, 10.77 Å³ per atom, 6.84 g/cm³", "Neighbours: Ru has 6 O (2 at 1.95 and 4 at 2.01 Å) [RuO₆ octahedron, angles 78 to 102°]. O has 3 Ru (1 at 1.95 and 2 at 2.01 Å). The shortest Ru–Ru distance is 3.13 Å.", "Formation energy: −1.229 eV per atom, from hcp Ru (space group P6_3/mmc) and O₂ molecules.", "Magnetism: antiferromagnetic, with no net moment. Spins are parallel out to 3.13 Å, and opposed in all of the Ru–Ru pairs at 3.57 Å and in none at 4.55 Å. The spins form alternating (100) layers, 2.3 Å apart. The moments within atomic spheres, whose radii are about 0.4 of each atom's shortest bond and so grow with it, are Ru ±1.05 μB. This order is the lowest that a search in r²SCAN found from eight collinear starts. B3LYP didn't give both parallel and opposed spins in states that can be compared, so no energy between orders is given. In r²SCAN itself, the best order with opposed spins lies 31 meV per Ru below parallel spins.", "B3LYP began from r²SCAN's result, and ran on a coarser k-mesh. r²SCAN makes this crystal a metal, unlike B3LYP, so it can't correct the energy for that mesh, which may leave it off by a few meV per atom.", "r²SCAN had relaxed the crystal to 10.48 Å³ per atom.", "Band gap (B3LYP): 0.80 eV, indirect, from a point near k = (0.49, 0.49, 0) to Γ. The least direct gap is 0.85 eV, at a point near k = (0.49, 0.49, 0). That is from a start with the d or f orbitals filled another way, which ends 85 meV per atom below the usual start, with no atom moved. Here k is in the reciprocal axes of the conventional cell. On this structure r²SCAN has no gap."]}, "run_times": {"this_calculation": ["r²SCAN single point, 21 runs: from 3 s (6 atoms, 300 k-points, light settings) to 2.2 min (12 atoms, 160 k-points, spin-polarised, light settings) on 4 vCPUs, summing to 11 min.", "r²SCAN relaxation (6 atoms, 588 k-points, 6 steps): 14 s on 4 vCPUs (AMD EPYC).", "r²SCAN relaxation, 2 runs (6 atoms, 5 steps): 11 s (1,408 k-points) and 23 s (588 k-points, spin-polarised) on 16 vCPUs.", "r²SCAN+U single point, 22 runs: from 2 s (6 atoms, 180 k-points, light settings) to 54 s (6 atoms, 144 k-points, spin-polarised) on 4 vCPUs, summing to 4.4 min.", "r²SCAN+U single point (24 atoms, 64 k-points, spin-polarised, light settings): 6 s on 16 vCPUs (AMD EPYC).", "r²SCAN+U search for the lowest filling of the orbitals, 2 runs (6 atoms, 54 k-points, spin-polarised, light settings): 3 to 73 s each on 4 vCPUs.", "B3LYP single point, 13 runs (6 atoms, 250 k-points): from 13 s to 18 min (spin-polarised) on 16 vCPUs, summing to 36 min.", "PBEsol+U single point, 23 runs (6 atoms, 54 k-points, spin-polarised): 2 to 25 s each on 4 vCPUs, summing to 2.0 min.", "PBEsol+U search for the lowest filling of the orbitals, 4 runs (6 atoms, 54 k-points, spin-polarised, light settings): 5 s to 2.0 min each on 4 vCPUs, summing to 2.4 min.", "B3LYP relaxation, 2 runs (6 atoms, 250 k-points, spin-polarised, 4 steps): 5.5 to 9.1 min each on 16 vCPUs.", "r²SCAN single point with band energies (6 atoms, 1,408 k-points, bands at 504 k-points, spin-polarised): 32 s on 16 vCPUs (Intel Xeon).", "B3LYP single point with band energies, 5 runs (6 atoms, 250 k-points, spin-polarised): from 1.8 min (bands at 16 k-points) to 5.6 min (bands at 11 k-points) on 16 vCPUs, summing to 15 min.", "Together these used 19 vCPU-hours."]}}